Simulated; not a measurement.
{"formula": "CaYAuSi3", "space_group": "Fmmm", "property": "relaxed structure and formation energy", "method": {"name": "r²SCAN", "program": "our DFT code", "known_error": "On alloys and other crystals with few anions or none in our tests, it missed measured formation enthalpies by 0.05 eV per atom and volumes by 1.5% on average. Its competing phases and elements may have used any of our builds. Put on one zero, their energies agreed within 0.13 meV per atom in nine of ten, but about one magnetic run in fifty ended in another state."}, "notes": ["A learned potential took the relaxation's first steps, and DFT finished it. No distortion of lower symmetry was looked for, except any that an order of spins or orbitals brings, so the crystal may be unstable against one.", "The values with spin–orbit coupling rest on a further run, with no atom moved. All the others leave it out. In our tests on six compounds, our DFT code and VASP differed by 0.01 eV per atom on average in the coupling's effect on the formation energy.", "The hull is built from a list of measured and predicted phases of these elements, in the same method. Most of those were relaxed by a learned potential and then loosely by DFT, which in a few left the potential's cell as it was.", "In our tests the cohesive energies of 22 transition metals missed by 0.4 eV per atom on average, and a compound carries its elements' errors in proportion.", "The states at the Fermi level are averaged over about 0.1 eV.", "A label such as Si1 counts that element's sites, in the structure's order.", "The formation energy is relative to fcc Ca, hcp Y (ferromagnetic in r²SCAN, unlike the real metal; the moments lower that metal by about 40 meV per Y atom), fcc Au and diamond Si.", "Our list of phases has no other structure of this formula, so none was compared."], "values": {"formation_energy_eV_per_atom": -0.741, "energy_above_hull_meV_per_atom": 26, "cohesive_energy_eV_per_atom": 4.68, "band_gap_eV": 0.0, "states_at_fermi_level_per_eV_per_atom": 0.37, "unenhanced_sommerfeld_coefficient_mJ_per_K2_per_mol_of_atoms": 0.88, "density_g_per_cm3": 5.54, "volume_Å3_per_atom": 20.48, "magnetic_order": "none", "formation_energy_with_spin_orbit_eV_per_atom": -0.757, "band_gap_with_spin_orbit_eV": 0.0, "states_at_fermi_level_with_spin_orbit_per_eV_per_atom": 0.37, "dimensions_of_bonding": 3, "is_polar": false, "nearest_neighbours_Å": {"Si–Si": 2.32, "Au–Si": 2.39, "Ca–Si": 3.14, "Y–Si": 3.17}, "neighbours": {"Ca": "10 Si (2 at 3.14, 4 at 3.15 and 4 at 3.20 Å) and 2 Au at 3.17 Å", "Y": "8 Si (4 at 3.17 and 4 at 3.19 Å) and 4 Au at 3.18 Å", "Au": "3 Si at 2.39 Å, 2 Ca at 3.17 Å and 4 Y at 3.18 Å", "Si1": "2 Si at 2.32 Å, 1 Au at 2.39 Å, 2 Ca at 3.14 Å and 4 Y at 3.19 Å", "Si2": "2 Si at 2.32 and 2.35 Å, 1 Au at 2.39 Å, 4 Ca (2 at 3.15 and 2 at 3.20 Å) and 2 Y at 3.17 Å"}, "lowest_mixture_of_other_formulas": [{"formula": "Ca2AuSi3", "space_group": "Fmmm", "share_of_atoms": 0.5, "formation_energy_eV_per_atom": -0.688, "structure_is_by_analogy": true}, {"formula": "Y2AuSi3", "space_group": "Fmmm", "share_of_atoms": 0.5, "formation_energy_eV_per_atom": -0.846, "structure_is_from": "OQMD"}], "energy_above_that_mixture_meV_per_atom": 26}, "structure": {"cell": {"a": 8.199, "b": 8.482, "c": 14.134}, "sites": [["Ca", "8h", 0, 0.249, 0], ["Y", "8f", 0.25, 0.25, 0.25], ["Au", "8i", 0, 0, 0.3336], ["Si", "8i", 0, 0, 0.1646], ["Si", "16n", 0.2458, 0, 0.083]], "relaxed_in": "r²SCAN", "before_relaxation": {"source": "a calculated one from the Open Quantum Materials Database", "space_group": "Fmmm", "cell": {"a": 8.274, "b": 8.433, "c": 14.197}, "sites": [["Ca", "8h", 0, 0.248, 0], ["Y", "8f", 0.25, 0.25, 0.25], ["Au", "8i", 0, 0, 0.3344], ["Si", "8i", 0, 0, 0.1644], ["Si", "16n", 0.2451, 0, 0.0828]]}}, "notes_on_the_results": {"notes": ["No lower state came from starting with parallel or opposed spins."]}, "run_times": {"relaxation_and_ground_state": ["The learned potential PET-MAD, first guess at the structure, which DFT may not use (12 atoms): 12 s on 4 vCPUs (AMD EPYC).", "Our DFT code, r²SCAN single point, 6 runs (12 atoms): from 11 s (144 k-points, light settings) to 30 s (144 k-points, spin-polarised, light settings) on 4 vCPUs, summing to 1.9 min.", "Our DFT code, r²SCAN single point, 5 runs: from 9 s (12 atoms, 360 k-points) to 15 s (24 atoms, 72 k-points, spin-polarised, light settings) on 16 vCPUs (AMD EPYC), summing to 60 s.", "Our DFT code, r²SCAN relaxation, 2 runs (12 atoms): 11 s (360 k-points, 4 steps) and 16 s (189 k-points, 5 steps) on 16 vCPUs.", "Our DFT code, r²SCAN single point with band energies (12 atoms, 192 k-points, bands at 160 k-points): 15 s on 16 vCPUs (AMD EPYC).", "Our DFT code, r²SCAN single point with density of states (12 atoms, 75 k-points, 600-point k-mesh for the density of states): 23 s on 16 vCPUs (Intel Xeon).", "Our DFT code, r²SCAN+SOC single point with density of states (12 atoms, 75 k-points, 600-point k-mesh for the density of states): 21 s on 16 vCPUs (AMD EPYC).", "Together these used 47 vCPU-minutes."]}}